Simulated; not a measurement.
{"formula": "RbPbPaS4", "space_group": "Imma", "property": "effective masses", "method": {"name": "r²SCAN+rVV10 without spin–orbit coupling or phonons, as the bare bands' conductivity masses, averaged over each edge's carriers at 300 K", "program": "The DFT code and BoltzTraP2 26.3.1"}, "notes": ["A carrier's mass is the harmonic mean over directions.", "The distance to the next band is the least at one k-point, among the states within 0.1 eV of the edge.", "In reality an actinide's 5f bands are much changed by spin–orbit coupling and by correlation, which are left out, so the figures for any edge that is made of them are only a rough guide.", "Coordinates of k are in the reciprocal axes of the conventional cell.", "The remaining notes are on the crystal's structure and ground state.", "Few compounds of Pa have been made, so a missing competing phase is likelier than usual.", "Without spin–orbit coupling, the gap in r²SCAN+rVV10 of a compound of Pb, Bi or Po can be far wider than the real one, as it is in PbTe and Bi₂Te₃.", "With spin–orbit coupling a gap in r²SCAN+rVV10 is usually too narrow, so it needn't be nearer the real one than the gap without."], "caution": "Some of these results are doubtful; see the notes after them.", "structure": {"cell": {"a": 8.338, "b": 9.719, "c": 10.429}, "sites": [["Rb", "4e", 0, 0.25, 0.6944], ["Pb", "4a", 0, 0, 0], ["Pa", "4c", 0.25, 0.25, 0.25], ["S", "8h", 0, 0.0749, 0.2712], ["S", "8i", 0.2127, 0.25, 0.0049]], "relaxed_in": "r²SCAN+rVV10", "starting_structure": "a calculated one from the Alexandria database"}, "values": {"electron_mass_mₑ": 5.6, "electron_masses_by_direction_mₑ": {"along a": 2.3, "along b": 15, "along c": 26}, "electron_density_of_states_mass_mₑ": 10, "effective_density_of_conduction_states_at_300_K_per_cm3": 8.3e+20, "conduction_bottom_at": "Γ", "distance_to_the_next_conduction_band_eV": 0.0, "hole_mass_mₑ": 0.68, "hole_masses_by_direction_mₑ": {"along b": 0.49, "along c": 0.81, "along a": 0.88}, "hole_density_of_states_mass_mₑ": 0.67, "effective_density_of_valence_states_at_300_K_per_cm3": 1.4e+19, "valence_top_at": "zone-boundary point k = (0, 0, 1)", "distance_to_the_next_valence_band_eV": 0.57}, "ground_state": {"method": "r²SCAN+rVV10", "program": "dft", "energy_above_hull_meV_per_atom": 68, "magnetic_order": "none"}, "notes_on_the_results": {"notes": ["The remaining notes are on the crystal's structure and ground state.", "The crystal's relaxation moved far from the starting structure."], "on_the_method": {"known_error": "We have no test on bands as narrow as its electrons', whose masses depend strongly on the functional, and whose real carriers often hop as small polarons."}}, "run_times": {"this_property": ["r²SCAN+rVV10 single point with band energies, 5 runs (14 atoms, 3×3×3 k-mesh): from 10 s (bands at 27 k-points) to 46 s (bands at 320 k-points) on 16 vCPUs (Intel Xeon), summing to 2.1 min.", "BoltzTraP2, band interpolation and Boltzmann transport (14 atoms, 9 bands, 361 irreducible k-points): 5 s on 4 vCPUs (Intel Xeon).", "Together these used 34 vCPU-minutes."]}}